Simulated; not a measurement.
{"material": "amorphous Ti₀.₆Mg₀.₄O₁.₆ on 4H-SiC", "family": "amorphous insulators on GaN and silicon carbide", "design": {"channel": "4H-SiC", "host": "Ti", "guest": "Mg", "share": 0.4, "nitrogen": 0}, "what": "one cell of amorphous Ti₀.₆Mg₀.₄O₁.₆", "formula": "Mg17Ti26O69", "method": "Quenched from the melt with the learned potential PET-MAD, which also gave the vibrations, and relaxed with its cell in r²SCAN (our DFT code). The gap with vibrations is from one snapshot, so its difference from the gap at rest is noisy. A gap is at Γ. It passes over one filled level for every 20 anions, and up to as many empty ones that are spread over fewer than ten atoms. The optical permittivity is from r²SCAN in VASP.", "check_against_measurements": {"summary": "Barriers for holes were compared with 18 photoemission values from three groups, mostly of simple oxides on GaN. A change of insulator within one group's values was 0.63 eV off, against 1.03 eV for predicting no change, but among the metal oxides alone it was hardly better than predicting no change. Barriers for electrons failed the same check (1.6 eV off, no better than no change), and oxynitrides, the interface's own dipole and the other properties are unchecked.", "properties": {"barrier for holes": {"bar": "missed, with an error in a change of 0.63 eV, where 0.5 was allowed and predicting no change gives 1.03", "least_change_taken_as_resolved": "0.65 eV"}}, "failed": {"barrier for electrons": "an error in a change of 1.63 eV, against a bar of 0.50 and 1.60 for predicting no change"}}, "known_limit": "Against 12 measured cases on GaN and SiC, ten of this method's conduction edges were within about 0.8 eV, as often high as low. MgO's was about 3 eV too low, and that of an oxide of Al and Ti 1.5 eV too high. So a change in the barrier for electrons between insulators was no better than predicting none.", "caveats": ["By our own rule, a cell is partly crystallised if its cations' strongest Bragg peak is over half a perfect crystal's. Glassy ones have 0.15 to 0.4 of it, and some lie between.", "The hybrid's gaps of these glasses can miss those of real films by about 2 eV either way. Silica's is 9.9 eV against a measured 8.9 (Afanas'ev and Stesmans, 2000), and MgO's barriers on GaN are 2.3 eV for holes and 0.1 for electrons, against a measured 1.2 and 2.8 (Supardan and colleagues, 2019)."], "quench_ps": 14.1, "partly_crystallised": false, "density_g_cm3": 3.333, "optical_permittivity_zz": 4.185, "gap_ev": {"r2scan": 3.643, "hse06": 4.842, "dielectric_dependent_pbe0": 5.505, "dielectric_dependent_pbe0_with_vibrations": 5.079}, "cations": {"Mg": {"anions_around": 5.176, "median_bond_angstrom": 2.072}, "Ti": {"anions_around": 5.192, "median_bond_angstrom": 1.917}}, "largest_force_left_ev_angstrom": 0.033, "structure_from_learned_potential": {"lattice_angstrom": [[11.16, 0.0, 0.0], [0.0, 11.16, 0.0], [0.0, 0.0, 11.16]], "sites_fractional": [["Ti", 0.8119, 0.4236, 0.6018], ["Mg", 0.6981, 0.3235, 0.2807], ["O", 0.8962, 0.6096, 0.9863], ["Ti", 0.1415, 0.3227, 0.3612], ["O", 0.6848, 0.4955, 0.9311], ["O", 0.5129, 0.637, 0.1792], ["Ti", 0.1639, 0.4896, 0.1395], ["Ti", 0.0965, 0.0208, 0.2155], ["Ti", 0.8467, 0.0359, 0.899], ["O", 0.9286, 0.0243, 0.25], ["Ti", 0.06, 0.618, 0.4373], ["O", 0.2432, 0.9958, 0.8447], ["O", 0.6381, 0.7427, 0.8101], ["O", 0.3126, 0.6539, 0.7339], ["O", 0.6145, 0.2206, 0.874], ["O", 0.3957, 0.2039, 0.0266], ["O", 0.8318, 0.8986, 0.9855], ["O", 0.2172, 0.4946, 0.9861], ["O", 0.1021, 0.6835, 0.5874], ["Ti", 0.4858, 0.6547, 0.765], ["O", 0.2063, 0.679, 0.3827], ["O", 0.4256, 0.0724, 0.3441], ["O", 0.3079, 0.7509, 0.1665], ["Ti", 0.4404, 0.0115, 0.1794], ["O", 0.7176, 0.9103, 0.2808], ["Ti", 0.6608, 0.7796, 0.2151], ["O", 0.449, 0.3098, 0.5909], ["O", 0.4113, 0.9184, 0.0206], ["O", 0.9055, 0.5809, 0.5369], ["Ti", 0.3382, 0.0096, 0.7186], ["O", 0.7083, 0.3369, 0.683], ["Ti", 0.3399, 0.2962, 0.8805], ["Ti", 0.9572, 0.165, 0.6167], ["Mg", 0.1065, 0.4011, 0.8644], ["O", 0.9992, 0.4357, 0.1224], ["Ti", 0.9182, 0.5891, 0.1649], ["Ti", 0.2335, 0.6347, 0.8757], ["Ti", 0.8987, 0.1468, 0.3502], ["O", 0.4181, 0.6575, 0.9375], ["Mg", 0.5442, 0.7544, 0.4779], ["Mg", 0.7536, 0.7387, 0.961], ["Ti", 0.842, 0.4827, 0.9024], ["O", 0.0661, 0.4658, 0.3802], ["O", 0.6706, 0.6958, 0.3685], ["O", 0.0027, 0.0074, 0.881], ["O", 0.7341, 0.1423, 0.3275], ["Mg", 0.5933, 0.3945, 0.8043], ["O", 0.4966, 0.872, 0.2255], ["O", 0.0912, 0.5663, 0.804], ["Ti", 0.9415, 0.263, 0.084], ["Mg", 0.5463, 0.4984, 0.056], ["O", 0.1979, 0.3295, 0.2082], ["O", 0.0853, 0.8954, 0.1156], ["O", 0.2447, 0.3271, 0.4812], ["Mg", 0.76, 0.0384, 0.1654], ["Mg", 0.6811, 0.1586, 0.7175], ["O", 0.3042, 0.5164, 0.2328], ["Mg", 0.1512, 0.7791, 0.2406], ["Ti", 0.9831, 0.6421, 0.7007], ["O", 0.9365, 0.3477, 0.9249], ["Mg", 0.2807, 0.7338, 0.5725], ["O", 0.1722, 0.769, 0.9278], ["O", 0.5537, 0.3117, 0.3886], ["O", 0.0824, 0.6348, 0.1609], ["O", 0.8066, 0.4988, 0.2664], ["O", 0.2665, 0.0426, 0.1533], ["O", 0.5335, 0.5223, 0.6962], ["O", 0.6126, 0.1123, 0.5536], ["Ti", 0.3073, 0.9667, 0.4446], ["O", 0.6129, 0.3451, 0.1258], ["Ti", 0.4435, 0.758, 0.0726], ["Mg", 0.5663, 0.9568, 0.9405], ["O", 0.3452, 0.1075, 0.5552], ["O", 0.6992, 0.9893, 0.8071], ["O", 0.4633, 0.3961, 0.928], ["O", 0.2642, 0.91, 0.603], ["O", 0.8883, 0.0657, 0.5011], ["Ti", 0.5583, 0.2316, 0.0236], ["O", 0.3644, 0.1796, 0.7698], ["Mg", 0.0024, 0.836, 0.9378], ["Mg", 0.5262, 0.4538, 0.5133], ["O", 0.1725, 0.9393, 0.3458], ["Mg", 0.2374, 0.9203, 0.0062], ["O", 0.8642, 0.5132, 0.7426], ["Mg", 0.7165, 0.0019, 0.4481], ["O", 0.9146, 0.3079, 0.5433], ["O", 0.8633, 0.1437, 0.7434], ["O", 0.0704, 0.1763, 0.3633], ["O", 0.4883, 0.7626, 0.6427], ["Ti", 0.3694, 0.6407, 0.3004], ["O", 0.7072, 0.4797, 0.4856], ["O", 0.7919, 0.7032, 0.1501], ["Ti", 0.6191, 0.8702, 0.7055], ["O", 0.8264, 0.1452, 0.0272], ["O", 0.611, 0.805, 0.0438], ["O", 0.1837, 0.2556, 0.9324], ["O", 0.877, 0.2759, 0.2308], ["Ti", 0.2937, 0.2697, 0.6274], ["O", 0.6727, 0.8675, 0.5548], ["O", 0.259, 0.3781, 0.7509], ["Mg", 0.2349, 0.2043, 0.0948], ["O", 0.9324, 0.7609, 0.7845], ["O", 0.5845, 0.0728, 0.0953], ["Mg", 0.1224, 0.1197, 0.8353], ["O", 0.1138, 0.1787, 0.6684], ["O", 0.0616, 0.1581, 0.1084], ["O", 0.3887, 0.8319, 0.4275], ["Ti", 0.7947, 0.5961, 0.3957], ["O", 0.9424, 0.6778, 0.3335], ["O", 0.4812, 0.9539, 0.7714], ["Ti", 0.4962, 0.1873, 0.4716], ["O", 0.4484, 0.5983, 0.437]]}, "structure_after_r2scan": {"lattice_angstrom": [[11.344, 0.344, -0.286], [0.344, 11.459, -0.539], [-0.286, -0.539, 10.627]], "sites_fractional": [["Ti", 0.8155, 0.421, 0.5886], ["Mg", 0.692, 0.3058, 0.3044], ["O", 0.8857, 0.5655, 0.9672], ["Ti", 0.1668, 0.3143, 0.3746], ["O", 0.6778, 0.4879, 0.9232], ["O", 0.5008, 0.6079, 0.1719], ["Ti", 0.1656, 0.4658, 0.1118], ["Ti", 0.1063, 0.0282, 0.2097], ["Ti", 0.8183, 0.038, 0.899], ["O", 0.9446, 0.0386, 0.2395], ["Ti", 0.0814, 0.6123, 0.4379], ["O", 0.2265, 0.0339, 0.8762], ["O", 0.6265, 0.7676, 0.8086], ["O", 0.3161, 0.6546, 0.7025], ["O", 0.5985, 0.2325, 0.8765], ["O", 0.3899, 0.2458, 0.0381], ["O", 0.7733, 0.922, 0.9947], ["O", 0.2515, 0.5186, 0.9802], ["O", 0.0582, 0.6886, 0.5902], ["Ti", 0.4851, 0.6687, 0.7494], ["O", 0.2078, 0.688, 0.3889], ["O", 0.4226, 0.0665, 0.351], ["O", 0.3184, 0.746, 0.1694], ["Ti", 0.4509, 0.9926, 0.1848], ["O", 0.7437, 0.9188, 0.2832], ["Ti", 0.7034, 0.7831, 0.2148], ["O", 0.4836, 0.3086, 0.6362], ["O", 0.4244, 0.8967, 0.0257], ["O", 0.8559, 0.5761, 0.5601], ["Ti", 0.3216, 0.0371, 0.7426], ["O", 0.727, 0.3721, 0.7048], ["Ti", 0.3282, 0.3556, 0.9137], ["Ti", 0.9276, 0.1681, 0.6422], ["Mg", 0.0886, 0.3875, 0.8014], ["O", 0.0032, 0.4252, 0.1334], ["Ti", 0.9247, 0.5818, 0.141], ["Ti", 0.2445, 0.6332, 0.8525], ["Ti", 0.9107, 0.1571, 0.365], ["O", 0.4232, 0.6688, 0.9164], ["Mg", 0.5423, 0.7692, 0.4449], ["Mg", 0.7745, 0.7331, 0.9442], ["Ti", 0.8207, 0.4385, 0.8725], ["O", 0.1024, 0.4554, 0.4473], ["O", 0.688, 0.6996, 0.3601], ["O", 0.9694, 0.9931, 0.8701], ["O", 0.7507, 0.1427, 0.3329], ["Mg", 0.5709, 0.4003, 0.7931], ["O", 0.5239, 0.8582, 0.2383], ["O", 0.1012, 0.5695, 0.7931], ["Ti", 0.9366, 0.2651, 0.0996], ["Mg", 0.5924, 0.4823, 0.0752], ["O", 0.1976, 0.3211, 0.216], ["O", 0.0966, 0.8956, 0.0996], ["O", 0.3025, 0.2909, 0.4703], ["Mg", 0.7728, 0.0338, 0.1638], ["Mg", 0.6479, 0.155, 0.7191], ["O", 0.2912, 0.5009, 0.229], ["Mg", 0.1561, 0.7766, 0.2258], ["Ti", 0.9682, 0.6264, 0.7064], ["O", 0.9023, 0.3187, 0.9383], ["Mg", 0.3016, 0.7581, 0.5594], ["O", 0.1851, 0.775, 0.9015], ["O", 0.5344, 0.3045, 0.3892], ["O", 0.0861, 0.6217, 0.1469], ["O", 0.7806, 0.5191, 0.2085], ["O", 0.2764, 0.0432, 0.1507], ["O", 0.5423, 0.5344, 0.6793], ["O", 0.6137, 0.1199, 0.5396], ["Ti", 0.3021, 0.9793, 0.4543], ["O", 0.6186, 0.3277, 0.1381], ["Ti", 0.4596, 0.7377, 0.0786], ["Mg", 0.5879, 0.919, 0.9525], ["O", 0.3568, 0.1096, 0.579], ["O", 0.6749, 0.9978, 0.796], ["O", 0.4633, 0.4239, 0.9361], ["O", 0.2529, 0.932, 0.6103], ["O", 0.9066, 0.0586, 0.5073], ["Ti", 0.5502, 0.2206, 0.0305], ["O", 0.3405, 0.2047, 0.7967], ["Mg", 0.02, 0.8389, 0.926], ["Mg", 0.5298, 0.4613, 0.4974], ["O", 0.173, 0.9453, 0.3399], ["Mg", 0.2521, 0.9161, 0.9996], ["O", 0.926, 0.4587, 0.7338], ["Mg", 0.7307, 0.0063, 0.4529], ["O", 0.8972, 0.2847, 0.5277], ["O", 0.8214, 0.1447, 0.7513], ["O", 0.087, 0.1786, 0.3635], ["O", 0.4785, 0.7717, 0.624], ["Ti", 0.3683, 0.6242, 0.2806], ["O", 0.7113, 0.4466, 0.4401], ["O", 0.8429, 0.7327, 0.1367], ["Ti", 0.5947, 0.8819, 0.694], ["O", 0.8176, 0.1474, 0.0392], ["O", 0.6253, 0.7588, 0.0505], ["O", 0.1692, 0.3272, 0.9689], ["O", 0.8806, 0.2872, 0.2579], ["Ti", 0.3311, 0.2802, 0.6476], ["O", 0.6539, 0.8827, 0.5426], ["O", 0.2597, 0.3997, 0.7472], ["Mg", 0.2392, 0.1976, 0.0837], ["O", 0.9083, 0.7386, 0.8177], ["O", 0.5694, 0.066, 0.1012], ["Mg", 0.076, 0.1242, 0.8835], ["O", 0.0625, 0.2105, 0.7299], ["O", 0.065, 0.1553, 0.0787], ["O", 0.3816, 0.8471, 0.4241], ["Ti", 0.7894, 0.574, 0.3742], ["O", 0.9416, 0.6258, 0.3409], ["O", 0.4595, 0.9654, 0.7829], ["Ti", 0.4851, 0.1887, 0.4667], ["O", 0.4599, 0.6062, 0.4234]]}, "run_times": ["r²SCAN and HSE06 on the channel's crystal in our DFT code (8 atoms): 8 s on 16 vCPUs (Intel Xeon).", "melt, quench and vibrations of the glass with PET-MAD, 6 runs (112 atoms): 1,407 to 3,600 s each on 4 vCPUs (AMD EPYC, Intel Xeon).", "r²SCAN relaxation of the glass in our DFT code, 6 runs (112 atoms): 219 to 742 s each on 16 vCPUs (AMD EPYC, Intel Xeon).", "levels of the glass in our DFT code, once with HSE06 and twice with dielectric-dependent PBE0, 6 runs (112 atoms): 302 to 437 s each on 16 vCPUs (AMD EPYC).", "melt and quench of the insulator on the channel with PET-MAD, 10 runs (284 atoms): 1,394 to 3,606 s each on 16 vCPUs (AMD EPYC).", "r²SCAN relaxation of the stack in our DFT code, 10 runs (380 atoms): 196 to 665 s each on 16 vCPUs (AMD EPYC, Intel Xeon)."]}